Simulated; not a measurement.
{"formula": "Rb2MnF5", "space_group": "P4/mmm", "property": "altermagnetism and spin splitting", "method": {"name": "r²SCAN+U (U = 1.7 eV on Mn)", "program": "dft", "known_error": "Its classing of a given order agreed with a second analysis for all 137 antiferromagnets in our tests, so it is as sure as the calculated order and structure."}, "notes": ["The remaining notes are on the crystal's structure and ground state.", "In our tests on five chlorides and bromides, the gap in r²SCAN with a U was up to 1.5 eV too narrow. We have tested no fluoride, whose gap may be several eV too narrow.", "r²SCAN+U can choose the wrong magnetic order, or give one to a crystal that really has none."], "values": {"is_altermagnet": false, "largest_spin_moment_within_a_sphere_μB": 3.28}, "measured": ["Measured: ordered moment 3.3 μB (for Mn, give or take 0.1, by neutron diffraction, on a powder).", "Measured: ordered moment 3.3 μB (for Mn, neutron powder diffraction)."], "structure": {"cell": {"a": 6.032, "c": 4.155}, "sites": [["Rb", "2e", 0, 0.5, 0.5], ["Mn", "1a", 0, 0, 0], ["F", "1b", 0, 0, 0.5], ["F", "4j", 0.2187, 0.2187, 0]], "relaxed_in": "r²SCAN+U (U = 1.7 eV on Mn)", "starting_structure": "a calculated one from the Materials Project"}, "ground_state": {"method": "r²SCAN+U", "program": "dft", "energy_above_hull_meV_per_atom": 0, "magnetic_order": "antiferromagnetic"}, "notes_on_the_results": {"notes": ["In the calculated order, spins are opposed in all of the Mn–Mn pairs at 4.16 Å. The real crystal's pattern can be another.", "It isn't an altermagnet, since a translation takes one spin's atoms to the other's, which makes the two spins' bands the same at every k-point. None of the orders that were searched is one."]}}